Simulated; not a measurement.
{"subject": "Diffusion of one Cu adatom on Cu(100) with Au in a quarter of its top layer", "series": ["Adatoms on Cu(100) with Au in a quarter of its top layer, in which the adatom changes", "Cu adatoms on Cu(100), with a solute in a quarter of its top layer, in which the solute changes"], "substrate": "The cell has Au₄Cu₇₆ and one adatom, in 10.07 × 10.07 Å at 90°, and is 22.6 Å high. It was cut from the fcc crystal (a = 3.561 Å in r²SCAN+rVV10), with close-packed rows along x, and its lowest 32 atoms are held. The added element's arrangement is a chosen model, p(2×2), and wasn't compared with others, such as mixed, clustered or misfitted ones. The clean slab was relaxed in each semilocal method, also from one random shake, which found nothing lower by over 0.02 eV. No other reconstruction was tried, whatever the real face does.", "method": {"r²SCAN+rVV10": "Plane-wave PAW in the DFT code, with a cutoff of 450 eV (the middle of a smooth one), 3 × 3 k-points centred on Γ, Gaussian smearing of 0.15 eV extrapolated to zero, and a dipole correction. Sites and saddles were run without spin, unless a test of each found a lower magnetic state. Each site and saddle is converged to 0.03 eV/Å on DFT's own forces, and each saddle's DFT curvature along its path is negative or nearly zero, unless a doubt says otherwise. Forces had an SCF tolerance of 1e-6 eV an atom, which is looser than the default. Each energy had the default, and the program's search for lower electronic states.", "PBEsol": "Converged in the same way at its own lattice constant (+0.1%), with a cutoff of 420 eV. Its points began at r²SCAN+rVV10's, and it had no search of its own for other sites or paths.", "RPBE": "Converged in the same way at its own lattice constant (+3.2%), with a cutoff of 420 eV. Its points began at r²SCAN+rVV10's, and it had no search of its own for other sites or paths.", "search": "The learned potential PET-MAD-S v1.6.0, corrected to this case's 16 r²SCAN+rVV10 points, proposed the structures. From 9 unlike places it found 1 site and traced 2 paths between sites, and 5 exchanges with one surface atom, of which DFT followed the lowest if it came within about 0.6 eV of the hops. Every energy here is DFT's, but which sites a saddle joins, and the stability of each point in other directions, rest on that corrected potential.", "left_out": "The energies have no zero-point or thermal part, and no spin–orbit coupling. The cell is neutral, and the surface has no defects but those named."}, "known_errors": ["No measurement on a strained, capped, alloyed or partly covered metal was compared. Against 87 measured barriers on flat faces, mostly of metals, r²SCAN+rVV10's median error is 26% (0.08 eV), more often too high than too low, which misses our mark of 20%. Between cases that share an adatom or a substrate and differ by over 0.1 eV, it has the right order in 169 of 186 pairs, with a mean error of 47% of the mean difference. The measurements have errors too, and those of different laboratories sometimes differ severalfold. On the 67 that all three have, the median errors are 25% in r²SCAN+rVV10, 26% in PBEsol and 19% in RPBE.", "Against 26 measured adsorption energies of metal atoms, nearly all on metals, r²SCAN+rVV10's median error is 26% (0.53 eV; always guessing the measured median gives 15%), and it binds too strongly in 21. That misses our mark of 10%.", "A harder search from other starts, begun on another potential, was made for 24 random cases of this sort. It changed none of 31 barriers by over 0.03 eV, and 2 more had a value in only one of the searches. Rearranged structures are only met by chance, and it met one over 0.1 eV below the usual search's lowest in 1 of those cases. In one its lowest site was 1.6 eV (20%) higher.", "In 15 random cases on flat metals, two more layers with a finer k-mesh and more vacuum changed barriers by a mean of 0.01 eV (2% of their mean size) and at most 0.03 eV, and adsorption energies by a mean of 0.04 eV (1% or less of their mean size) and at most 0.14 eV. In 1 case the larger cell gave no barrier. In one more the two cells' lowest sites were unlike structures, 2.8 eV apart.", "In 11 random cases on flat metals, a wider cell changed barriers by a mean of 0.01 eV (3% of their mean size) and at most 0.07 eV, and adsorption energies by a mean of 0.04 eV (1% of their mean size) and at most 0.11 eV. In one more the two cells' lowest sites were unlike structures, 1.1 eV apart."], "meanings": "An adsorption energy is from the clean slab and the free atom, and is negative where the atom binds. A barrier for hopping is the highest saddle on the lowest route that was found from the adatom's lowest site to a copy of it, less that site's energy. A structure counts as rearranged, and not as a site, if an atom of the slab has left its place, or if the adatom lies over 2 Å below where it would touch the slab from above (by covalent radii).", "energies_eV": {"barrier for hopping, in the easiest direction": {"r²SCAN+rVV10": 0.633, "PBEsol": 0.643, "RPBE": 0.522}, "adsorption energy": {"r²SCAN+rVV10": -3.298, "PBEsol": -3.261, "RPBE": -2.385}}, "not_found": ["The barrier for exchange with a surface atom isn't given in r²SCAN+rVV10, PBEsol and RPBE, as r²SCAN+rVV10's lowest route slides a whole endless row of the surface, which only so small a cell allows. That route's top lies 0.59, 0.66 and 0.56 eV above the site."], "agreement_between_methods": ["The barrier for hopping spans 0.121 eV among these 3 methods, or 20% of their mean size.", "The adsorption energy spans 0.913 eV among these 3 methods, or 31% of their mean size.", "They agree on the sign of each energy that more than one of them gives."], "rates_per_second": {"about": "At 25, 100, 250 and 400 °C, for crossing one copy of that saddle from the site that its barrier counts from, by transition-state theory with no tunnelling or recrossing. Every method takes r²SCAN+rVV10's prefactors, which treat the adatom alone, on a held slab, as a quantum harmonic oscillator. The prefactors haven't been checked against measurements, and an error of 0.1 eV in a barrier changes a rate 49-fold at 25 °C and 5.6-fold at 400 °C.", "hopping, in the easiest direction": {"prefactor": "3.7e12, 3.7e12, 3.7e12, 3.7e12 (from vibrations of 3.2, 4.2 and 5.2 THz at the site, and 3.3 and 5.8 THz across the saddle)", "r²SCAN+rVV10": "7.4e1, 1.0e4, 2.9e6, 6.7e7", "PBEsol": "5.0e1, 7.6e3, 2.3e6, 5.6e7", "RPBE": "5.5e3, 3.3e5, 3.4e7, 4.5e8", "fastest_over_slowest": "1.1e2, 43, 15, 8.1"}}, "routes_in_r²SCAN+rVV10": {"barrier for hopping, in the easiest direction": "Routes of this height span the whole plane. On the corrected potential one of them has 2 moves, of 2.8 and 2.2 Å, and advances by (5.0, 0.0) Å."}, "sites_and_saddles_in_r²SCAN+rVV10": {"lowest site": {"place": "0.2 Å from a fourfold hollow", "nearest_neighbours_A": "1 Cu at 2.35, 2 Cu at 2.42, 1 Au at 2.52", "height_over_the_clean_slab's_outermost_atom_A": 1.47, "most_displaced_atom_of_the_slab": "Au, by 0.09 Å", "adatom's_Bader_charge_e": 0.08, "adatom's_Hirshfeld_moment_muB": 0.0, "change_in_the_work_function_eV": -0.22, "atoms_around_the_adatom_A": "Cu 0.00 0.00 0.00; Cu -1.15 -1.15 -1.71; Cu -1.08 1.41 -1.65; Cu 1.41 -1.09 -1.65; Au 1.47 1.47 -1.42; Cu 0.16 0.15 -3.47; Au -3.60 1.41 -1.47; Au 1.41 -3.60 -1.47; Cu -3.64 -1.11 -1.68; Cu -1.11 -3.64 -1.68; Cu -2.35 0.14 -3.46; Cu 0.15 -2.35 -3.46"}, "saddle of the hop": {"energy_over_the_lowest_site_eV": 0.633, "place": "0.5 Å from a bridge", "nearest_neighbours_A": "1 Cu at 2.27, 1 Au at 2.48", "height_over_the_clean_slab's_outermost_atom_A": 1.78, "most_displaced_atom_of_the_slab": "Cu, by 0.14 Å", "adatom's_Bader_charge_e": 0.13, "adatom's_Hirshfeld_moment_muB": 0.0, "change_in_the_work_function_eV": -0.3, "adatom's_rough_share_of_the_motion_along_the_path": 0.94, "atoms_around_the_adatom_A": "Cu 0.00 0.00 0.00; Cu -0.79 0.00 -2.12; Au 1.77 0.00 -1.73; Cu -0.76 2.48 -1.97; Cu -0.76 -2.48 -1.97; Cu 1.75 -2.51 -1.96; Cu 1.75 2.51 -1.96; Au -3.28 0.00 -1.76; Cu 0.50 1.28 -3.80; Cu 0.50 -1.28 -3.80"}, "saddle of the exchange, whose barrier isn't given": {"nearest_neighbours_A": "1 Cu at 2.25, 1 Cu at 2.31, 1 Cu at 2.32, 1 Au at 2.65, 1 Au at 2.67", "height_over_the_clean_slab's_outermost_atom_A": 0.99, "most_displaced_atom_of_the_slab": "Cu, by 2.05 Å, with its neighbours 1 Cu at 2.25, 1 Cu at 2.31, 1 Cu at 2.32, 1 Au at 2.65, 1 Au at 2.67 Å", "adatom's_Bader_charge_e": 0.09, "adatom's_Hirshfeld_moment_muB": 0.0, "change_in_the_work_function_eV": -0.05, "adatom's_rough_share_of_the_motion_along_the_path": 0.49, "atoms_around_the_adatom_A": "Cu 0.00 0.00 0.00; Cu 2.25 0.00 0.00; Cu -1.37 1.38 -1.25; Cu -1.44 -1.32 -1.25; Au 1.13 -2.28 -0.73; Au 1.13 2.31 -0.73; Cu -0.11 0.02 -2.90; Cu 2.37 0.02 -2.90; Cu -0.12 -2.50 -3.02; Cu -0.12 2.55 -3.03; Cu -2.63 0.02 -2.97; Cu 3.63 1.38 -1.25; Cu 3.69 -1.32 -1.25; Cu -1.18 -3.77 -1.20; Cu -1.19 3.83 -1.22"}}, "clean_surface": {"work_function_eV": {"r²SCAN+rVV10": 4.79, "PBEsol": 4.83, "RPBE": 4.5}, "top_layer's_d_band_centre_from_the_Fermi_level_eV": {"r²SCAN+rVV10": {"Au": -4.26, "Cu": -2.52}}}, "free_atom": {"moment_muB": {"r²SCAN+rVV10": 1.0, "PBEsol": 1.0, "RPBE": 1.0}}, "run_times": ["r²SCAN+rVV10 relaxation of a bulk metal in the DFT code (1 atoms): 8 s on 8 vCPUs (AMD EPYC).", "r²SCAN+rVV10 relaxation of a clean slab (80 atoms): 375 s on 16 vCPUs (AMD EPYC).", "search for sites and paths on the learned potential PET-MAD-S v1.6.0 (81 atoms): 483 s on 8 vCPUs (AMD EPYC).", "r²SCAN+rVV10 single points that steer the search in the DFT code, 3 runs (81 atoms): 92 to 200 s each on 16 vCPUs (AMD EPYC).", "search for sites and paths on the learned potential PET-MAD-S v1.6.0, corrected to the DFT points so far, 2 runs (81 atoms): 556 to 635 s each on 8 vCPUs (AMD EPYC).", "r²SCAN+rVV10 points that settle a minimum, and its search for lower states, in the DFT code (81 atoms): 817 s on 16 vCPUs (AMD EPYC).", "r²SCAN+rVV10 points that settle a saddle, and its search for lower states, in the DFT code, 2 runs (81 atoms): 461 to 631 s each on 16 vCPUs (AMD EPYC, Intel Xeon).", "r²SCAN+rVV10 single point of a clean slab, with the search for lower states, in the DFT code (80 atoms): 609 s on 16 vCPUs (AMD EPYC).", "r²SCAN+rVV10 states of a free atom in the DFT code (1 atoms): 31 s on 8 vCPUs (AMD EPYC).", "r²SCAN+rVV10 single points for the adatom's vibrations in the DFT code, 2 runs (81 atoms): 183 to 193 s each on 16 vCPUs (AMD EPYC).", "PBEsol relaxation of a bulk metal in the DFT code (1 atoms): 7 s on 8 vCPUs (AMD EPYC).", "PBEsol relaxation of a clean slab, 2 runs (80 atoms): 21 to 342 s each on 16 vCPUs (AMD EPYC, Intel Xeon).", "PBEsol single point of a clean slab, with the search for lower states, in the DFT code (80 atoms): 307 s on 16 vCPUs (AMD EPYC).", "PBEsol states of a free atom in the DFT code (1 atoms): 11 s on 8 vCPUs (AMD EPYC).", "PBEsol points that settle a minimum, and its search for lower states, in the DFT code (81 atoms): 199 s on 16 vCPUs (AMD EPYC).", "PBEsol points that settle a saddle, and its search for lower states, in the DFT code, 2 runs (81 atoms): 314 to 347 s each on 16 vCPUs (AMD EPYC, Intel Xeon).", "RPBE relaxation of a bulk metal in the DFT code (1 atoms): 6 s on 8 vCPUs (AMD EPYC).", "RPBE relaxation of a clean slab, 2 runs (80 atoms): 36 to 326 s each on 16 vCPUs (AMD EPYC).", "RPBE single point of a clean slab, with the search for lower states, in the DFT code (80 atoms): 225 s on 16 vCPUs (AMD EPYC).", "RPBE states of a free atom in the DFT code (1 atoms): 11 s on 8 vCPUs (AMD EPYC).", "RPBE points that settle a minimum, and its search for lower states, in the DFT code (81 atoms): 474 s on 16 vCPUs (Intel Xeon).", "RPBE points that settle a saddle, and its search for lower states, in the DFT code, 2 runs (81 atoms): 279 to 519 s each on 16 vCPUs (AMD EPYC)."]}